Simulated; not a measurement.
{"material": "amorphous Si₀.₆P₀.₄O₂.₂ on GaN", "family": "amorphous insulators on GaN and silicon carbide", "design": {"channel": "GaN", "host": "Si", "guest": "P", "share": 0.4, "nitrogen": 0}, "what": "one periodic stack of amorphous Si₀.₆P₀.₄O₂.₂ and GaN(0001), with two interfaces", "formula": "Ga120H18N120O86P14Si21", "method": "Quenched from the melt with the learned potential PET-MAD, and partly relaxed in r²SCAN with the channel's inner planes held. The barriers use this stack's line-up, HSE06 edges for the channel, and dielectric-dependent PBE0 edges for the vibrating glass. The channel is two mirrored halves, whose backs are capped with hydrogen and face each other across a gap.", "check_against_measurements": {"summary": "Barriers for holes were compared with 18 photoemission values from three groups, mostly of simple oxides on GaN. A change of insulator within one group's values was 0.63 eV off, against 1.03 eV for predicting no change, but among the metal oxides alone it was hardly better than predicting no change. Barriers for electrons failed the same check (1.6 eV off, no better than no change), and oxynitrides, the interface's own dipole and the other properties are unchecked.", "properties": {"barrier for holes": {"bar": "missed, with an error in a change of 0.63 eV, where 0.5 was allowed and predicting no change gives 1.03", "least_change_taken_as_resolved": "0.65 eV"}}, "failed": {"barrier for electrons": "an error in a change of 1.63 eV, against a bar of 0.50 and 1.60 for predicting no change"}}, "known_limit": "Against 12 measured cases on GaN and SiC, ten of this method's conduction edges were within about 0.8 eV, as often high as low. MgO's was about 3 eV too low, and that of an oxide of Al and Ti 1.5 eV too high. So a change in the barrier for electrons between insulators was no better than predicting none.", "caveats": ["By our own rule, a cell is partly crystallised if its cations' strongest Bragg peak is over half a perfect crystal's. Glassy ones have 0.15 to 0.4 of it, and some lie between.", "The hybrid's gaps of these glasses can miss those of real films by about 2 eV either way. Silica's is 9.9 eV against a measured 8.9 (Afanas'ev and Stesmans, 2000), and MgO's barriers on GaN are 2.3 eV for holes and 0.1 for electrons, against a measured 1.2 and 2.8 (Supardan and colleagues, 2019)."], "against_photoemission": "This very pair wasn't compared. In the check's SiO₂ on GaN, the barrier for holes is within 0.1 eV of the median of 2 series of measurements (whose values span 1.2 eV). This design may miss by another amount.", "quench_ps": 13.8, "partly_crystallised": false, "strongest_bragg_peak_of_the_cations": 0.267, "barriers_ev": {"electrons": 3.57, "holes": 3.042}, "r2scan_gap_at_one_k_point_ev": 0.367, "largest_force_left_ev_angstrom": 0.061, "structure_from_learned_potential": {"lattice_angstrom": [[9.567, 5.524, 0.0], [-9.567, 5.524, 0.0], [0.0, 0.0, 45.744]], "sites_fractional": [["Ga", 0.0018, 0.513, 0.6134], ["Ga", 0.1924, 0.8358, 0.6158], ["Ga", 0.0111, 0.0076, 0.6126], ["Ga", 0.1763, 0.3402, 0.6107], ["Ga", 0.3419, 0.6928, 0.617], ["Ga", 0.3331, 0.1658, 0.6144], ["Ga", 0.5031, 0.5022, 0.6088], ["Ga", 0.6746, 0.8404, 0.6082], ["Ga", 0.4901, 0.9921, 0.6144], ["Ga", 0.6925, 0.3448, 0.6142], ["Ga", 0.8504, 0.6786, 0.6154], ["Ga", 0.8433, 0.1704, 0.6156], ["N", 0.1725, 0.6632, 0.5975], ["N", 0.3394, 0.012, 0.597], ["N", 0.1743, 0.1745, 0.598], ["N", 0.3432, 0.5102, 0.5985], ["N", 0.5123, 0.8382, 0.5981], ["N", 0.5117, 0.3365, 0.6033], ["N", 0.676, 0.6714, 0.6023], ["N", 0.8412, 0.0055, 0.5997], ["N", 0.669, 0.1652, 0.603], ["N", 0.8379, 0.5135, 0.5975], ["N", 0.0144, 0.8413, 0.6006], ["N", 0.0058, 0.3403, 0.6], ["Ga", 0.1676, 0.6664, 0.5565], ["Ga", 0.3328, 0.0003, 0.5562], ["Ga", 0.1681, 0.1675, 0.5562], ["Ga", 0.3334, 0.5024, 0.5564], ["Ga", 0.499, 0.8328, 0.556], ["Ga", 0.5006, 0.3311, 0.5573], ["Ga", 0.6692, 0.6673, 0.5562], ["Ga", 0.8359, 0.0025, 0.5563], ["Ga", 0.6659, 0.1651, 0.5581], ["Ga", 0.8345, 0.502, 0.5559], ["Ga", 0.0036, 0.8344, 0.5579], ["Ga", 0.001, 0.3351, 0.5572], ["N", 0.0, 0.5, 0.5426], ["N", 0.1667, 0.8333, 0.5426], ["N", 0.0, 0.0, 0.5426], ["N", 0.1667, 0.3333, 0.5426], ["N", 0.3333, 0.6667, 0.5426], ["N", 0.3333, 0.1667, 0.5426], ["N", 0.5, 0.5, 0.5426], ["N", 0.6667, 0.8333, 0.5426], ["N", 0.5, 0.0, 0.5426], ["N", 0.6667, 0.3333, 0.5426], ["N", 0.8333, 0.6667, 0.5426], ["N", 0.8333, 0.1667, 0.5426], ["Ga", 0.0, 0.5, 0.4998], ["Ga", 0.1667, 0.8333, 0.4998], ["Ga", 0.0, 0.0, 0.4998], ["Ga", 0.1667, 0.3333, 0.4998], ["Ga", 0.3333, 0.6667, 0.4998], ["Ga", 0.3333, 0.1667, 0.4998], ["Ga", 0.5, 0.5, 0.4998], ["Ga", 0.6667, 0.8333, 0.4998], ["Ga", 0.5, 0.0, 0.4998], ["Ga", 0.6667, 0.3333, 0.4998], ["Ga", 0.8333, 0.6667, 0.4998], ["Ga", 0.8333, 0.1667, 0.4998], ["N", 0.1667, 0.6667, 0.4858], ["N", 0.3333, 1.0, 0.4858], ["N", 0.1667, 0.1667, 0.4858], ["N", 0.3333, 0.5, 0.4858], ["N", 0.5, 0.8333, 0.4858], ["N", 0.5, 0.3333, 0.4858], ["N", 0.6667, 0.6667, 0.4858], ["N", 0.8333, 1.0, 0.4858], ["N", 0.6667, 0.1667, 0.4858], ["N", 0.8333, 0.5, 0.4858], ["N", 0.0, 0.8333, 0.4858], ["N", 1.0, 0.3333, 0.4858], ["Ga", 0.1667, 0.6667, 0.443], ["Ga", 0.3333, 1.0, 0.443], ["Ga", 0.1667, 0.1667, 0.443], ["Ga", 0.3333, 0.5, 0.443], ["Ga", 0.5, 0.8333, 0.443], ["Ga", 0.5, 0.3333, 0.443], ["Ga", 0.6667, 0.6667, 0.443], ["Ga", 0.8333, 1.0, 0.443], ["Ga", 0.6667, 0.1667, 0.443], ["Ga", 0.8333, 0.5, 0.443], ["Ga", 0.0, 0.8333, 0.443], ["Ga", 1.0, 0.3333, 0.443], ["N", 0.0, 0.5, 0.429], ["N", 0.1667, 0.8333, 0.429], ["N", 0.0, 0.0, 0.429], ["N", 0.1667, 0.3333, 0.429], ["N", 0.3333, 0.6667, 0.429], ["N", 0.3333, 0.1667, 0.429], ["N", 0.5, 0.5, 0.429], ["N", 0.6667, 0.8333, 0.429], ["N", 0.5, 0.0, 0.429], ["N", 0.6667, 0.3333, 0.429], ["N", 0.8333, 0.6667, 0.429], ["N", 0.8333, 0.1667, 0.429], ["Ga", 0.0, 0.5, 0.3863], ["Ga", 0.1667, 0.8333, 0.3863], ["Ga", 0.0, 0.0, 0.3863], ["Ga", 0.1667, 0.3333, 0.3863], ["Ga", 0.3333, 0.6667, 0.3863], ["Ga", 0.3333, 0.1667, 0.3863], ["Ga", 0.5, 0.5, 0.3863], ["Ga", 0.6667, 0.8333, 0.3863], ["Ga", 0.5, 0.0, 0.3863], ["Ga", 0.6667, 0.3333, 0.3863], ["Ga", 0.8333, 0.6667, 0.3863], ["Ga", 0.8333, 0.1667, 0.3863], ["N", 0.1667, 0.6667, 0.3723], ["N", 0.3333, 1.0, 0.3723], ["N", 0.1667, 0.1667, 0.3723], ["N", 0.3333, 0.5, 0.3723], ["N", 0.5, 0.8333, 0.3723], ["N", 0.5, 0.3333, 0.3723], ["N", 0.6667, 0.6667, 0.3723], ["N", 0.8333, 1.0, 0.3723], ["N", 0.6667, 0.1667, 0.3723], ["N", 0.8333, 0.5, 0.3723], ["N", 0.0, 0.8333, 0.3723], ["N", 1.0, 0.3333, 0.3723], ["H", 0.3333, 1.0, 0.35], ["H", 0.1667, 0.1667, 0.35], ["H", 0.3333, 0.5, 0.35], ["H", 0.5, 0.8333, 0.35], ["H", 0.6667, 0.6667, 0.35], ["H", 0.6667, 0.1667, 0.35], ["H", 0.8333, 0.5, 0.35], ["H", 0.0, 0.8333, 0.35], ["H", 1.0, 0.3333, 0.35], ["Ga", 0.9888, 0.4891, 0.9976], ["Ga", 0.1661, 0.8303, 0.0054], ["Ga", 0.9973, 0.9952, 0.0033], ["Ga", 0.1634, 0.3274, 0.9999], ["Ga", 0.3219, 0.6511, 0.9977], ["Ga", 0.3323, 0.1671, 0.9974], ["Ga", 0.4957, 0.495, 0.0031], ["Ga", 0.6641, 0.8246, 0.0001], ["Ga", 0.5064, 0.9976, 0.9956], ["Ga", 0.6629, 0.3321, 0.0012], ["Ga", 0.8273, 0.6582, 0.0005], ["Ga", 0.8345, 0.1617, 0.0023], ["N", 0.1595, 0.6595, 0.0124], ["N", 0.3367, 0.9981, 0.0113], ["N", 0.1673, 0.1629, 0.0148], ["N", 0.3256, 0.4932, 0.0151], ["N", 0.4914, 0.8232, 0.0111], ["N", 0.4948, 0.3281, 0.0149], ["N", 0.6632, 0.6597, 0.0157], ["N", 0.8275, 0.9909, 0.0159], ["N", 0.6658, 0.1627, 0.0134], ["N", 0.8317, 0.4972, 0.0152], ["N", 0.9983, 0.8278, 0.0143], ["N", 0.0001, 0.3317, 0.0144], ["Ga", 0.1655, 0.6637, 0.0564], ["Ga", 0.3361, 0.0021, 0.056], ["Ga", 0.1681, 0.1675, 0.0568], ["Ga", 0.3318, 0.4991, 0.057], ["Ga", 0.4986, 0.8319, 0.0551], ["Ga", 0.4994, 0.3326, 0.057], ["Ga", 0.6665, 0.6661, 0.0573], ["Ga", 0.832, 0.9986, 0.0576], ["Ga", 0.6664, 0.166, 0.0562], ["Ga", 0.8336, 0.4998, 0.0568], ["Ga", 0.9986, 0.8323, 0.0575], ["Ga", 0.0007, 0.3338, 0.0566], ["N", 0.0, 0.5, 0.0708], ["N", 0.1667, 0.8333, 0.0708], ["N", 0.0, 0.0, 0.0708], ["N", 0.1667, 0.3333, 0.0708], ["N", 0.3333, 0.6667, 0.0708], ["N", 0.3333, 0.1667, 0.0708], ["N", 0.5, 0.5, 0.0708], ["N", 0.6667, 0.8333, 0.0708], ["N", 0.5, 0.0, 0.0708], ["N", 0.6667, 0.3333, 0.0708], ["N", 0.8333, 0.6667, 0.0708], ["N", 0.8333, 0.1667, 0.0708], ["Ga", 0.0, 0.5, 0.1136], ["Ga", 0.1667, 0.8333, 0.1136], ["Ga", 0.0, 0.0, 0.1136], ["Ga", 0.1667, 0.3333, 0.1136], ["Ga", 0.3333, 0.6667, 0.1136], ["Ga", 0.3333, 0.1667, 0.1136], ["Ga", 0.5, 0.5, 0.1136], ["Ga", 0.6667, 0.8333, 0.1136], ["Ga", 0.5, 0.0, 0.1136], ["Ga", 0.6667, 0.3333, 0.1136], ["Ga", 0.8333, 0.6667, 0.1136], ["Ga", 0.8333, 0.1667, 0.1136], ["N", 0.1667, 0.6667, 0.1275], ["N", 0.3333, 1.0, 0.1275], ["N", 0.1667, 0.1667, 0.1275], ["N", 0.3333, 0.5, 0.1275], ["N", 0.5, 0.8333, 0.1275], ["N", 0.5, 0.3333, 0.1275], ["N", 0.6667, 0.6667, 0.1275], ["N", 0.8333, 1.0, 0.1275], ["N", 0.6667, 0.1667, 0.1275], ["N", 0.8333, 0.5, 0.1275], ["N", 0.0, 0.8333, 0.1275], ["N", 1.0, 0.3333, 0.1275], ["Ga", 0.1667, 0.6667, 0.1703], ["Ga", 0.3333, 1.0, 0.1703], ["Ga", 0.1667, 0.1667, 0.1703], ["Ga", 0.3333, 0.5, 0.1703], ["Ga", 0.5, 0.8333, 0.1703], ["Ga", 0.5, 0.3333, 0.1703], ["Ga", 0.6667, 0.6667, 0.1703], ["Ga", 0.8333, 1.0, 0.1703], ["Ga", 0.6667, 0.1667, 0.1703], ["Ga", 0.8333, 0.5, 0.1703], ["Ga", 0.0, 0.8333, 0.1703], ["Ga", 1.0, 0.3333, 0.1703], ["N", 0.0, 0.5, 0.1843], ["N", 0.1667, 0.8333, 0.1843], ["N", 0.0, 0.0, 0.1843], ["N", 0.1667, 0.3333, 0.1843], ["N", 0.3333, 0.6667, 0.1843], ["N", 0.3333, 0.1667, 0.1843], ["N", 0.5, 0.5, 0.1843], ["N", 0.6667, 0.8333, 0.1843], ["N", 0.5, 0.0, 0.1843], ["N", 0.6667, 0.3333, 0.1843], ["N", 0.8333, 0.6667, 0.1843], ["N", 0.8333, 0.1667, 0.1843], ["Ga", 0.0, 0.5, 0.2271], ["Ga", 0.1667, 0.8333, 0.2271], ["Ga", 0.0, 0.0, 0.2271], ["Ga", 0.1667, 0.3333, 0.2271], ["Ga", 0.3333, 0.6667, 0.2271], ["Ga", 0.3333, 0.1667, 0.2271], ["Ga", 0.5, 0.5, 0.2271], ["Ga", 0.6667, 0.8333, 0.2271], ["Ga", 0.5, 0.0, 0.2271], ["Ga", 0.6667, 0.3333, 0.2271], ["Ga", 0.8333, 0.6667, 0.2271], ["Ga", 0.8333, 0.1667, 0.2271], ["N", 0.1667, 0.6667, 0.2411], ["N", 0.3333, 1.0, 0.2411], ["N", 0.1667, 0.1667, 0.2411], ["N", 0.3333, 0.5, 0.2411], ["N", 0.5, 0.8333, 0.2411], ["N", 0.5, 0.3333, 0.2411], ["N", 0.6667, 0.6667, 0.2411], ["N", 0.8333, 1.0, 0.2411], ["N", 0.6667, 0.1667, 0.2411], ["N", 0.8333, 0.5, 0.2411], ["N", 0.0, 0.8333, 0.2411], ["N", 1.0, 0.3333, 0.2411], ["H", 0.3333, 1.0, 0.2634], ["H", 0.1667, 0.1667, 0.2634], ["H", 0.3333, 0.5, 0.2634], ["H", 0.5, 0.8333, 0.2634], ["H", 0.6667, 0.6667, 0.2634], ["H", 0.6667, 0.1667, 0.2634], ["H", 0.8333, 0.5, 0.2634], ["H", 0.0, 0.8333, 0.2634], ["H", 1.0, 0.3333, 0.2634], ["O", 0.04, 0.8987, 0.8573], ["O", 0.0952, 0.8347, 0.7341], ["Si", 0.5333, 0.1693, 0.8835], ["O", 0.8738, 0.215, 0.8079], ["O", 0.8631, 0.6841, 0.6568], ["O", 0.3525, 0.8576, 0.6382], ["Si", 0.2346, 0.4814, 0.7314], ["O", 0.9558, 0.4704, 0.8713], ["O", 0.1638, 0.1311, 0.7004], ["O", 0.0168, 0.6225, 0.7623], ["Si", 0.8413, 0.9689, 0.9066], ["O", 0.667, 0.3613, 0.7188], ["O", 0.7045, 0.9701, 0.9163], ["O", 0.37, 0.3752, 0.9184], ["Si", 0.7452, 0.2705, 0.7203], ["Si", 0.3407, 0.2085, 0.9241], ["P", 0.367, 0.1511, 0.8315], ["P", 0.7299, 0.6656, 0.7343], ["O", 0.659, 0.3561, 0.9625], ["O", 0.0944, 0.4585, 0.6666], ["O", 0.3475, 0.6179, 0.6535], ["O", 0.8709, 0.1385, 0.964], ["O", 0.8253, 0.7088, 0.7098], ["O", 0.4511, 0.5081, 0.9649], ["O", 0.6409, 0.1264, 0.702], ["O", 0.4942, 0.3102, 0.829], ["P", 0.0057, 0.7232, 0.6707], ["O", 0.7869, 0.2449, 0.7527], ["Si", 0.7429, 0.7248, 0.9423], ["O", 0.2724, 0.7803, 0.7239], ["O", 0.6089, 0.0917, 0.7939], ["O", 0.7685, 0.0113, 0.7691], ["O", 0.6805, 0.294, 0.8694], ["O", 0.6867, 0.7766, 0.7421], ["Si", 0.2446, 0.2138, 0.7295], ["O", 0.0157, 0.0342, 0.6517], ["O", 0.1294, 0.4494, 0.9104], ["O", 0.3733, 0.5882, 0.7507], ["O", 0.2341, 0.3534, 0.6506], ["O", 0.2868, 0.5882, 0.8012], ["O", 0.786, 0.6394, 0.7638], ["Si", 0.1018, 0.6802, 0.7299], ["O", 0.8489, 0.9644, 0.8711], ["Si", 0.071, 0.4234, 0.8763], ["P", 0.245, 0.479, 0.6668], ["P", 0.4559, 0.5175, 0.932], ["O", 0.0239, 0.858, 0.7848], ["O", 0.4229, 0.4085, 0.785], ["O", 0.0077, 0.0126, 0.9632], ["O", 0.193, 0.3219, 0.7402], ["Si", 0.6326, 0.0596, 0.9271], ["O", 0.1404, 0.3245, 0.8145], ["O", 0.61, 0.5977, 0.9223], ["O", 0.8252, 0.667, 0.961], ["Si", 0.804, 0.4452, 0.8802], ["O", 0.2286, 0.7113, 0.9193], ["O", 0.5476, 0.7008, 0.7939], ["O", 0.9559, 0.973, 0.7427], ["P", 0.0007, 0.1401, 0.9516], ["O", 0.9748, 0.1178, 0.9182], ["O", 0.0802, 0.6916, 0.6459], ["O", 0.5327, 0.8891, 0.72], ["O", 0.3887, 0.6054, 0.9207], ["Si", 0.7668, 0.1471, 0.781], ["O", 0.4103, 0.8058, 0.7729], ["P", 0.9332, 0.9303, 0.8486], ["Si", 0.7867, 0.3774, 0.9423], ["O", 0.8555, 0.4093, 0.6453], ["O", 0.486, 0.2412, 0.9074], ["O", 0.0124, 0.6399, 0.6976], ["O", 0.9971, 0.2635, 0.8622], ["O", 0.0954, 0.8801, 0.678], ["O", 0.1225, 0.5303, 0.7307], ["O", 0.3803, 0.0737, 0.8029], ["Si", 0.2585, 0.4743, 0.8268], ["O", 0.9607, 0.0475, 0.8256], ["O", 0.5451, 0.0031, 0.9569], ["O", 0.2058, 0.5168, 0.8557], ["O", 0.7828, 0.0101, 0.7108], ["O", 0.9325, 0.4437, 0.9599], ["O", 0.3524, 0.1854, 0.9586], ["Si", 0.4092, 0.8751, 0.7416], ["O", 0.2965, 0.4855, 0.6982], ["O", 0.227, 0.5605, 0.9619], ["O", 0.2133, 0.0996, 0.7551], ["O", 0.8003, 0.4754, 0.914], ["P", 0.5022, 0.1294, 0.7796], ["O", 0.8032, 0.7822, 0.8343], ["Si", 0.9387, 0.6904, 0.7791], ["O", 0.8818, 0.1929, 0.6551], ["P", 0.5531, 0.3973, 0.7088], ["O", 0.4224, 0.0968, 0.8559], ["O", 0.6427, 0.5486, 0.8176], ["O", 0.8928, 0.6266, 0.8129], ["P", 0.4824, 0.4332, 0.8141], ["O", 0.5653, 0.2766, 0.7723], ["P", 0.2359, 0.5891, 0.9284], ["Si", 0.0787, 0.9435, 0.7536], ["O", 0.675, 0.7967, 0.9616], ["O", 0.6201, 0.9371, 0.6664], ["O", 0.132, 0.2767, 0.9597], ["P", 0.416, 0.6699, 0.7804], ["O", 0.2048, 0.1014, 0.9081], ["O", 0.786, 0.5705, 0.8623], ["O", 0.586, 0.5281, 0.7293], ["O", 0.8845, 0.3438, 0.7013], ["P", 0.7848, 0.6335, 0.8329], ["Si", 0.144, 0.0463, 0.6701], ["Si", 0.9228, 0.343, 0.6675], ["O", 0.2344, 0.1465, 0.8331], ["P", 0.6429, 0.9869, 0.6967], ["O", 0.7475, 0.2266, 0.9277], ["Si", 0.8011, 0.9438, 0.7414], ["Si", 0.9925, 0.2106, 0.8285], ["O", 0.4122, 0.2872, 0.7222], ["O", 0.4035, 0.4758, 0.8366], ["O", 0.4374, 0.029, 0.7524], ["O", 0.8418, 0.8312, 0.9172], ["O", 0.5543, 0.4224, 0.6773], ["O", 0.289, 0.1093, 0.6524], ["O", 0.5392, 0.0412, 0.8979]]}, "structure_after_r2scan": {"lattice_angstrom": [[9.567, 5.524, 0.0], [-9.567, 5.524, 0.0], [0.0, 0.0, 45.744]], "sites_fractional": [["Ga", 0.9994, 0.5137, 0.6135], ["Ga", 0.1885, 0.8341, 0.6152], ["Ga", 0.0087, 0.0069, 0.6124], ["Ga", 0.1731, 0.3396, 0.6108], ["Ga", 0.3378, 0.691, 0.6167], ["Ga", 0.331, 0.1651, 0.6142], ["Ga", 0.5015, 0.5017, 0.6092], ["Ga", 0.6727, 0.8402, 0.6082], ["Ga", 0.4867, 0.9903, 0.6147], ["Ga", 0.6886, 0.343, 0.6146], ["Ga", 0.8472, 0.6774, 0.6149], ["Ga", 0.8391, 0.1693, 0.6153], ["N", 0.1702, 0.6628, 0.5971], ["N", 0.3375, 0.0116, 0.5968], ["N", 0.1722, 0.1747, 0.598], ["N", 0.3411, 0.5092, 0.5988], ["N", 0.5093, 0.8367, 0.5983], ["N", 0.5094, 0.336, 0.6032], ["N", 0.6741, 0.6711, 0.6018], ["N", 0.8394, 0.0053, 0.5995], ["N", 0.6656, 0.1636, 0.6026], ["N", 0.8358, 0.5122, 0.5975], ["N", 0.0122, 0.8406, 0.6004], ["N", 0.0028, 0.3408, 0.6003], ["Ga", 0.1673, 0.6663, 0.5562], ["Ga", 0.3329, 0.0005, 0.5561], ["Ga", 0.168, 0.1676, 0.5562], ["Ga", 0.3332, 0.5022, 0.5566], ["Ga", 0.4986, 0.8329, 0.5561], ["Ga", 0.5006, 0.3311, 0.5575], ["Ga", 0.669, 0.6671, 0.5562], ["Ga", 0.8356, 0.0025, 0.5562], ["Ga", 0.6652, 0.1648, 0.5582], ["Ga", 0.8344, 0.5019, 0.5559], ["Ga", 0.0033, 0.8343, 0.5577], ["Ga", 0.0005, 0.3353, 0.5573], ["N", 0.0, 0.5, 0.5426], ["N", 0.1667, 0.8333, 0.5426], ["N", 0.0, 0.0, 0.5426], ["N", 0.1667, 0.3333, 0.5426], ["N", 0.3333, 0.6667, 0.5426], ["N", 0.3333, 0.1667, 0.5426], ["N", 0.5, 0.5, 0.5426], ["N", 0.6667, 0.8333, 0.5426], ["N", 0.5, 0.0, 0.5426], ["N", 0.6667, 0.3333, 0.5426], ["N", 0.8333, 0.6667, 0.5426], ["N", 0.8333, 0.1667, 0.5426], ["Ga", 0.0, 0.5, 0.4998], ["Ga", 0.1667, 0.8333, 0.4998], ["Ga", 0.0, 0.0, 0.4998], ["Ga", 0.1667, 0.3333, 0.4998], ["Ga", 0.3333, 0.6667, 0.4998], ["Ga", 0.3333, 0.1667, 0.4998], ["Ga", 0.5, 0.5, 0.4998], ["Ga", 0.6667, 0.8333, 0.4998], ["Ga", 0.5, 0.0, 0.4998], ["Ga", 0.6667, 0.3333, 0.4998], ["Ga", 0.8333, 0.6667, 0.4998], ["Ga", 0.8333, 0.1667, 0.4998], ["N", 0.1667, 0.6667, 0.4858], ["N", 0.3333, 1.0, 0.4858], ["N", 0.1667, 0.1667, 0.4858], ["N", 0.3333, 0.5, 0.4858], ["N", 0.5, 0.8333, 0.4858], ["N", 0.5, 0.3333, 0.4858], ["N", 0.6667, 0.6667, 0.4858], ["N", 0.8333, 1.0, 0.4858], ["N", 0.6667, 0.1667, 0.4858], ["N", 0.8333, 0.5, 0.4858], ["N", 0.0, 0.8333, 0.4858], ["N", 1.0, 0.3333, 0.4858], ["Ga", 0.1667, 0.6667, 0.443], ["Ga", 0.3333, 1.0, 0.443], ["Ga", 0.1667, 0.1667, 0.443], ["Ga", 0.3333, 0.5, 0.443], ["Ga", 0.5, 0.8333, 0.443], ["Ga", 0.5, 0.3333, 0.443], ["Ga", 0.6667, 0.6667, 0.443], ["Ga", 0.8333, 1.0, 0.443], ["Ga", 0.6667, 0.1667, 0.443], ["Ga", 0.8333, 0.5, 0.443], ["Ga", 0.0, 0.8333, 0.443], ["Ga", 1.0, 0.3333, 0.443], ["N", 0.0, 0.5, 0.429], ["N", 0.1667, 0.8333, 0.429], ["N", 0.0, 0.0, 0.429], ["N", 0.1667, 0.3333, 0.429], ["N", 0.3333, 0.6667, 0.429], ["N", 0.3333, 0.1667, 0.429], ["N", 0.5, 0.5, 0.429], ["N", 0.6667, 0.8333, 0.429], ["N", 0.5, 0.0, 0.429], ["N", 0.6667, 0.3333, 0.429], ["N", 0.8333, 0.6667, 0.429], ["N", 0.8333, 0.1667, 0.429], ["Ga", 0.0, 0.5, 0.3863], ["Ga", 0.1667, 0.8333, 0.3863], ["Ga", 0.0, 0.0, 0.3863], ["Ga", 0.1667, 0.3333, 0.3863], ["Ga", 0.3333, 0.6667, 0.3863], ["Ga", 0.3333, 0.1667, 0.3863], ["Ga", 0.5, 0.5, 0.3863], ["Ga", 0.6667, 0.8333, 0.3863], ["Ga", 0.5, 0.0, 0.3863], ["Ga", 0.6667, 0.3333, 0.3863], ["Ga", 0.8333, 0.6667, 0.3863], ["Ga", 0.8333, 0.1667, 0.3863], ["N", 0.1667, 0.6667, 0.3723], ["N", 0.3333, 1.0, 0.3723], ["N", 0.1667, 0.1667, 0.3723], ["N", 0.3333, 0.5, 0.3723], ["N", 0.5, 0.8333, 0.3723], ["N", 0.5, 0.3333, 0.3723], ["N", 0.6667, 0.6667, 0.3723], ["N", 0.8333, 1.0, 0.3723], ["N", 0.6667, 0.1667, 0.3723], ["N", 0.8333, 0.5, 0.3723], ["N", 0.0, 0.8333, 0.3723], ["N", 1.0, 0.3333, 0.3723], ["H", 0.3333, 1.0, 0.35], ["H", 0.1667, 0.1667, 0.35], ["H", 0.3333, 0.5, 0.35], ["H", 0.5, 0.8333, 0.35], ["H", 0.6667, 0.6667, 0.35], ["H", 0.6667, 0.1667, 0.35], ["H", 0.8333, 0.5, 0.35], ["H", 0.0, 0.8333, 0.35], ["H", 1.0, 0.3333, 0.35], ["Ga", 0.9863, 0.4892, 0.9974], ["Ga", 0.1644, 0.8313, 0.0054], ["Ga", 0.9957, 0.9966, 0.003], ["Ga", 0.1609, 0.327, 0.9999], ["Ga", 0.3195, 0.652, 0.9974], ["Ga", 0.3305, 0.1678, 0.9975], ["Ga", 0.4929, 0.4953, 0.0025], ["Ga", 0.6619, 0.8251, 0.0], ["Ga", 0.5047, 0.9986, 0.9957], ["Ga", 0.6608, 0.3325, 0.0013], ["Ga", 0.8248, 0.6588, 0.0003], ["Ga", 0.8322, 0.162, 0.0025], ["N", 0.1573, 0.6598, 0.0125], ["N", 0.3354, 0.9992, 0.0114], ["N", 0.1653, 0.1634, 0.0148], ["N", 0.3231, 0.4938, 0.0147], ["N", 0.4896, 0.8241, 0.0112], ["N", 0.4932, 0.3295, 0.0149], ["N", 0.6605, 0.6599, 0.0155], ["N", 0.8258, 0.9913, 0.0158], ["N", 0.6642, 0.1634, 0.0135], ["N", 0.83, 0.4983, 0.0151], ["N", 0.9961, 0.8287, 0.014], ["N", 0.9982, 0.3324, 0.0144], ["Ga", 0.1652, 0.6636, 0.0563], ["Ga", 0.3361, 0.0023, 0.0559], ["Ga", 0.1678, 0.1676, 0.0568], ["Ga", 0.3315, 0.4991, 0.0568], ["Ga", 0.4982, 0.832, 0.0551], ["Ga", 0.4992, 0.3331, 0.0569], ["Ga", 0.6661, 0.666, 0.0572], ["Ga", 0.8318, 0.9986, 0.0575], ["Ga", 0.6662, 0.1662, 0.0563], ["Ga", 0.8334, 0.5, 0.0568], ["Ga", 0.9981, 0.8324, 0.0574], ["Ga", 0.0005, 0.334, 0.0566], ["N", 0.0, 0.5, 0.0708], ["N", 0.1667, 0.8333, 0.0708], ["N", 0.0, 0.0, 0.0708], ["N", 0.1667, 0.3333, 0.0708], ["N", 0.3333, 0.6667, 0.0708], ["N", 0.3333, 0.1667, 0.0708], ["N", 0.5, 0.5, 0.0708], ["N", 0.6667, 0.8333, 0.0708], ["N", 0.5, 0.0, 0.0708], ["N", 0.6667, 0.3333, 0.0708], ["N", 0.8333, 0.6667, 0.0708], ["N", 0.8333, 0.1667, 0.0708], ["Ga", 0.0, 0.5, 0.1136], ["Ga", 0.1667, 0.8333, 0.1136], ["Ga", 0.0, 0.0, 0.1136], ["Ga", 0.1667, 0.3333, 0.1136], ["Ga", 0.3333, 0.6667, 0.1136], ["Ga", 0.3333, 0.1667, 0.1136], ["Ga", 0.5, 0.5, 0.1136], ["Ga", 0.6667, 0.8333, 0.1136], ["Ga", 0.5, 0.0, 0.1136], ["Ga", 0.6667, 0.3333, 0.1136], ["Ga", 0.8333, 0.6667, 0.1136], ["Ga", 0.8333, 0.1667, 0.1136], ["N", 0.1667, 0.6667, 0.1275], ["N", 0.3333, 1.0, 0.1275], ["N", 0.1667, 0.1667, 0.1275], ["N", 0.3333, 0.5, 0.1275], ["N", 0.5, 0.8333, 0.1275], ["N", 0.5, 0.3333, 0.1275], ["N", 0.6667, 0.6667, 0.1275], ["N", 0.8333, 1.0, 0.1275], ["N", 0.6667, 0.1667, 0.1275], ["N", 0.8333, 0.5, 0.1275], ["N", 0.0, 0.8333, 0.1275], ["N", 1.0, 0.3333, 0.1275], ["Ga", 0.1667, 0.6667, 0.1703], ["Ga", 0.3333, 1.0, 0.1703], ["Ga", 0.1667, 0.1667, 0.1703], ["Ga", 0.3333, 0.5, 0.1703], ["Ga", 0.5, 0.8333, 0.1703], ["Ga", 0.5, 0.3333, 0.1703], ["Ga", 0.6667, 0.6667, 0.1703], ["Ga", 0.8333, 1.0, 0.1703], ["Ga", 0.6667, 0.1667, 0.1703], ["Ga", 0.8333, 0.5, 0.1703], ["Ga", 0.0, 0.8333, 0.1703], ["Ga", 1.0, 0.3333, 0.1703], ["N", 0.0, 0.5, 0.1843], ["N", 0.1667, 0.8333, 0.1843], ["N", 0.0, 0.0, 0.1843], ["N", 0.1667, 0.3333, 0.1843], ["N", 0.3333, 0.6667, 0.1843], ["N", 0.3333, 0.1667, 0.1843], ["N", 0.5, 0.5, 0.1843], ["N", 0.6667, 0.8333, 0.1843], ["N", 0.5, 0.0, 0.1843], ["N", 0.6667, 0.3333, 0.1843], ["N", 0.8333, 0.6667, 0.1843], ["N", 0.8333, 0.1667, 0.1843], ["Ga", 0.0, 0.5, 0.2271], ["Ga", 0.1667, 0.8333, 0.2271], ["Ga", 0.0, 0.0, 0.2271], ["Ga", 0.1667, 0.3333, 0.2271], ["Ga", 0.3333, 0.6667, 0.2271], ["Ga", 0.3333, 0.1667, 0.2271], ["Ga", 0.5, 0.5, 0.2271], ["Ga", 0.6667, 0.8333, 0.2271], ["Ga", 0.5, 0.0, 0.2271], ["Ga", 0.6667, 0.3333, 0.2271], ["Ga", 0.8333, 0.6667, 0.2271], ["Ga", 0.8333, 0.1667, 0.2271], ["N", 0.1667, 0.6667, 0.2411], ["N", 0.3333, 1.0, 0.2411], ["N", 0.1667, 0.1667, 0.2411], ["N", 0.3333, 0.5, 0.2411], ["N", 0.5, 0.8333, 0.2411], ["N", 0.5, 0.3333, 0.2411], ["N", 0.6667, 0.6667, 0.2411], ["N", 0.8333, 1.0, 0.2411], ["N", 0.6667, 0.1667, 0.2411], ["N", 0.8333, 0.5, 0.2411], ["N", 0.0, 0.8333, 0.2411], ["N", 1.0, 0.3333, 0.2411], ["H", 0.3333, 1.0, 0.2634], ["H", 0.1667, 0.1667, 0.2634], ["H", 0.3333, 0.5, 0.2634], ["H", 0.5, 0.8333, 0.2634], ["H", 0.6667, 0.6667, 0.2634], ["H", 0.6667, 0.1667, 0.2634], ["H", 0.8333, 0.5, 0.2634], ["H", 0.0, 0.8333, 0.2634], ["H", 1.0, 0.3333, 0.2634], ["O", 0.0264, 0.8914, 0.8546], ["O", 0.0877, 0.8347, 0.7331], ["Si", 0.5218, 0.1694, 0.8841], ["O", 0.8566, 0.2117, 0.8079], ["O", 0.8573, 0.6854, 0.6564], ["O", 0.3448, 0.8552, 0.638], ["Si", 0.2126, 0.4738, 0.7318], ["O", 0.9432, 0.4697, 0.8713], ["O", 0.1549, 0.1231, 0.7002], ["O", 0.9879, 0.617, 0.761], ["Si", 0.837, 0.9711, 0.907], ["O", 0.6531, 0.364, 0.7192], ["O", 0.6985, 0.9713, 0.9159], ["O", 0.3629, 0.376, 0.918], ["Si", 0.7286, 0.2705, 0.7207], ["Si", 0.3268, 0.2049, 0.9243], ["P", 0.3524, 0.146, 0.8321], ["P", 0.7113, 0.6616, 0.7341], ["O", 0.654, 0.3534, 0.9627], ["O", 0.0753, 0.4538, 0.666], ["O", 0.3288, 0.6126, 0.6535], ["O", 0.8654, 0.142, 0.964], ["O", 0.8126, 0.6961, 0.7108], ["O", 0.4463, 0.5129, 0.9645], ["O", 0.6202, 0.1267, 0.7027], ["O", 0.4794, 0.3046, 0.8288], ["P", 0.9986, 0.7189, 0.6699], ["O", 0.7709, 0.244, 0.7529], ["Si", 0.7354, 0.725, 0.9421], ["O", 0.2551, 0.7673, 0.7242], ["O", 0.592, 0.082, 0.7928], ["O", 0.7607, 0.0121, 0.7681], ["O", 0.6671, 0.2961, 0.8694], ["O", 0.6718, 0.7769, 0.7395], ["Si", 0.2294, 0.2086, 0.7295], ["O", 0.0091, 0.0278, 0.6515], ["O", 0.1205, 0.4508, 0.9102], ["O", 0.3528, 0.5793, 0.7506], ["O", 0.2174, 0.3489, 0.6512], ["O", 0.2761, 0.5857, 0.8015], ["O", 0.7575, 0.6345, 0.7646], ["Si", 0.0834, 0.6746, 0.7299], ["O", 0.8452, 0.9663, 0.8715], ["Si", 0.0581, 0.4225, 0.8765], ["P", 0.226, 0.4746, 0.6668], ["P", 0.4489, 0.5178, 0.9315], ["O", 0.9993, 0.853, 0.7829], ["O", 0.4099, 0.4047, 0.785], ["O", 0.0013, 0.0156, 0.9631], ["O", 0.1728, 0.3136, 0.7394], ["Si", 0.6281, 0.0621, 0.9268], ["O", 0.1238, 0.3213, 0.8142], ["O", 0.6033, 0.5993, 0.9217], ["O", 0.815, 0.6646, 0.9609], ["Si", 0.7923, 0.4456, 0.8805], ["O", 0.2276, 0.7145, 0.9159], ["O", 0.5365, 0.6945, 0.7919], ["O", 0.9409, 0.9677, 0.7393], ["P", 0.9955, 0.1434, 0.9515], ["O", 0.9675, 0.1216, 0.9182], ["O", 0.0682, 0.6814, 0.6448], ["O", 0.5152, 0.8878, 0.7195], ["O", 0.3824, 0.6055, 0.9197], ["Si", 0.7522, 0.1436, 0.7807], ["O", 0.3981, 0.8002, 0.7726], ["P", 0.9213, 0.9286, 0.848], ["Si", 0.7818, 0.3782, 0.9422], ["O", 0.8334, 0.4005, 0.6459], ["O", 0.4757, 0.2396, 0.9083], ["O", 0.0008, 0.6355, 0.6969], ["O", 0.9826, 0.2624, 0.8622], ["O", 0.095, 0.8756, 0.6764], ["O", 0.099, 0.5208, 0.7319], ["O", 0.3654, 0.0654, 0.8039], ["Si", 0.2425, 0.4698, 0.8269], ["O", 0.9448, 0.0454, 0.8253], ["O", 0.5417, 0.0069, 0.9568], ["O", 0.1912, 0.5148, 0.8554], ["O", 0.7652, 0.0125, 0.7099], ["O", 0.9282, 0.4457, 0.9597], ["O", 0.3458, 0.1922, 0.9591], ["Si", 0.3908, 0.8679, 0.7416], ["O", 0.2751, 0.4825, 0.6984], ["O", 0.2244, 0.572, 0.9607], ["O", 0.1952, 0.0949, 0.7553], ["O", 0.7915, 0.4765, 0.9143], ["P", 0.4833, 0.1199, 0.7797], ["O", 0.7851, 0.7803, 0.8347], ["Si", 0.9126, 0.685, 0.7788], ["O", 0.8696, 0.1887, 0.6549], ["P", 0.5362, 0.3951, 0.7086], ["O", 0.4094, 0.0948, 0.8567], ["O", 0.6251, 0.5443, 0.8193], ["O", 0.8738, 0.6244, 0.8127], ["P", 0.4666, 0.4276, 0.8144], ["O", 0.5454, 0.2663, 0.772], ["P", 0.2318, 0.5934, 0.9271], ["Si", 0.0616, 0.9386, 0.7522], ["O", 0.6686, 0.798, 0.9614], ["O", 0.602, 0.9431, 0.666], ["O", 0.1263, 0.2804, 0.9596], ["P", 0.4023, 0.6635, 0.7799], ["O", 0.1926, 0.1004, 0.9086], ["O", 0.7752, 0.5723, 0.8629], ["O", 0.5656, 0.5276, 0.728], ["O", 0.8669, 0.3375, 0.7014], ["P", 0.7687, 0.6326, 0.8336], ["Si", 0.139, 0.0423, 0.6697], ["Si", 0.9039, 0.3366, 0.6675], ["O", 0.2199, 0.1418, 0.8332], ["P", 0.6241, 0.9888, 0.6965], ["O", 0.7442, 0.2292, 0.9269], ["Si", 0.7878, 0.944, 0.7398], ["Si", 0.9762, 0.2084, 0.8286], ["O", 0.3974, 0.2844, 0.7226], ["O", 0.3856, 0.4679, 0.8367], ["O", 0.4135, 0.0186, 0.7529], ["O", 0.8362, 0.8325, 0.9173], ["O", 0.5356, 0.4156, 0.677], ["O", 0.2843, 0.1093, 0.6522], ["O", 0.5334, 0.043, 0.8978]]}, "definitions": "The barrier for holes is the channel's valence edge less the insulator's, and that for electrons is the insulator's conduction edge less the channel's. By our own rule, the glass's valence edge passes over one filled level for every 20 anions, which in oxides usually puts it 0.2 to 0.7 eV under the highest, and with nitrogen can put it further. Its conduction edge passes over up to as many empty levels that are spread over fewer than ten atoms.", "run_times": ["r²SCAN and HSE06 on the channel's crystal (4 atoms): 11 s on 16 vCPUs (Intel Xeon).", "melt, quench and vibrations of the glass with PET-MAD, 6 runs (112 atoms): 1,747 to 2,928 s each on 4 vCPUs (AMD EPYC).", "r²SCAN relaxation of the glass in the DFT code, 6 runs (112 atoms): 203 to 771 s each on 16 vCPUs (AMD EPYC, Intel Xeon).", "levels of the glass in the DFT code, once with HSE06 and twice with dielectric-dependent PBE0, 6 runs (112 atoms): 220 to 717 s each on 16 vCPUs (AMD EPYC, Intel Xeon).", "melt and quench of the insulator on the channel with PET-MAD, 10 runs (289 atoms): 1,293 to 3,683 s each on 16 vCPUs (AMD EPYC).", "r²SCAN relaxation of the stack in the DFT code, 10 runs (379 atoms): 334 to 2,213 s each on 16 vCPUs (AMD EPYC, Intel Xeon)."]}